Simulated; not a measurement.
{"material": "Hf₂Si on 3C-SiC(001)", "family": "contacts to silicon carbide", "design": {"semiconductor": "3C-SiC", "face": "(001)", "contact": "Hf2Si"}, "name": "Hf₂Si on 3C-SiC(001)", "semiconductor": "3C-SiC", "semiconductor_face": "(001)", "contact": "Hf2Si", "contact_structure": "CuAl₂ type", "contact_space_group": "I4/mcm", "spin": "none, so any magnetic order is left out", "terminating_element": null, "segregated_element": null, "method": "Periodic cells of alternating semiconductor and contact, each with two interfaces and its own orientation of the contact, which takes the strain. The learned potential PET-MAD chose each cell's endings and arrangement. Our DFT code then relaxed all but the semiconductor's middle in r²SCAN (PAW, 480 eV). A barrier joins r²SCAN's Fermi level to the bulk's HSE06 band edges through the electrostatic potential in that middle, with spin–orbit coupling in the valence edge. It and the interface energy are means of the cell's two interfaces. The interface energy is against the bulk semiconductor and the strained contact, whose strain energy is the learned potential's, at the chemical potentials given, which are in the middle of any range that is left free, and against the pure element for any added atoms. That with no reservoir has each cell at the potentials that favour it least, of those that the two crystals allow. A relaxation has settled once its forces are under 0.12 eV/Å and the next step promises under 0.03 eV, or once they are under 0.35 eV/Å and two steps have gained under 0.03 eV.", "check_against_measurements": {"summary": "This method failed its comparison with measurements on such contacts. Against 8 published barriers of cleanly laid or reacted contacts on bare 6H-SiC, it was 0.39 eV off (root mean square), and 0.18 eV too high on average. Seven more, on oxygen-covered 3C-SiC, were 0.71 eV too low. Over all 15, the difference between two contacts was 0.51 eV off, which is worse than the 0.41 eV of predicting none, and had the right sign in only 12 of 23 pairs that differ by 0.2 eV or more. Most compounds, and interface energies, are unchecked. The calculated gaps are 0.11 to 0.14 eV under the measured ones in Hara's thesis (Kyoto University). So these values are this method's, and aren't known to be a real contact's.", "properties": {}}, "notes": ["every interface is clean and at 0 K; the search lets the outer 3 to 4 Å of each crystal mix, which for a reactive metal can take up most or all of the contact, as that may be only 11 Å thick", "the search is short and can miss the lowest arrangement, and the barriers have no image lowering or band bending", "the k-mesh is shifted to leave out the zone's centre, so states at a band's very edge aren't sampled; a negative barrier means that the Fermi level lies in the band, and its size is rough", "VASP supplied the band edges' small steps from the k-mesh to the true extrema, and the spin–orbit shift"], "electron_barrier_eV": 0.59, "hole_barrier_eV": 1.63, "hse06_band_gap_eV": 2.22, "interface_energy_J_per_m2": 2.04, "interface_energy_with_no_reservoir_J_per_m2": 2.3, "values_are": "means over the cells", "cells_without_a_result": 0, "barrier_standard_error_eV": 0.16, "barrier_standard_error_is": "from the 0.27 eV by which such a contact's cells usually scatter", "chemical_potentials_against_the_elements_eV": {"Si": -0.36, "C": -0.36, "Hf": -1.01}, "cells": [{"contact_face": "(001)", "contact_strains_percent": [5.0, 5.0], "area_angstrom2": 47.4, "formula": "C50Hf20Si65", "electron_barrier_eV": 0.7, "hole_barrier_eV": 1.52, "interface_energy_J_per_m2": 1.94, "k_mesh": [4, 4, 1], "largest_force_eV_per_angstrom": 0.062, "relaxation_settled": true, "thickest_mixed_layer_angstrom": 0.0, "contact_atoms": 32, "contact_atoms_over_3.6_angstrom_from_the_semiconductors": 20, "structure_from_the_learned_potential": {"lattice_angstrom": [[3.079, 6.157, 0.0], [-6.157, 3.079, 0.0], [-1.532, -1.545, 36.722]], "species": ["Si", "Si", "Hf", "Hf", "Hf", "Hf", "Si", "Si", "Si", "Si", "Si", "Si", "C", "C", "C", "C", "C", "Si", "Si", "Si", "Si", "Si", "C", "C", "C", "C", "C", "Si", "Si", "Si", "Si", "Si", "C", "C", "C", "C", "C", "Si", "Si", "Si", "Si", "Si", "C", "C", "C", "C", "C", "Si", "Si", "Si", "Si", "Si", "C", "C", "C", "C", "C", "Si", "Si", "Si", "Si", "Si", "C", "C", "C", "C", "C", "Si", "Si", "Si", "Si", "Si", "C", "C", "C", "C", "C", "Si", "Si", "Si", "Si", "Si", "C", "C", "C", "C", "C", "Si", "Si", "Si", "Si", "Si", "C", "C", "C", "C", "C", "Si", "Si", "Si", "Si", "Si", "C", "C", "C", "C", "C", "Si", "Si", "Si", "Si", "Si", "Si", "Hf", "Hf", "Hf", "Hf", "Si", "Si", "Hf", "Hf", "Hf", "Hf", "Si", "Si", "Hf", "Hf", "Hf", "Hf", "Si", "Si", "Hf", "Hf", "Hf", "Hf"], "cartesian_positions_angstrom": [[-3.076, 7.695, -14.069], [-1.537, 3.079, -13.992], [0.429, 4.694, -12.806], [-0.421, 7.618, -12.805], [-3.1, 5.1, -12.8], [0.021, 1.06, -12.798], [-3.077, 7.691, -11.763], [-1.611, 1.512, -10.467], [-1.478, 4.654, -10.465], [-4.614, 4.623, -10.449], [-1.298, 7.706, -10.237], [1.3, 4.618, -10.237], [-1.541, 3.083, -9.328], [1.516, 3.044, -9.25], [-4.595, 3.123, -9.25], [-1.514, 6.138, -9.237], [1.513, 6.185, -9.237], [-3.08, 6.153, -8.19], [0.0, 0.013, -8.19], [-0.026, 3.054, -8.184], [-3.054, 3.11, -8.182], [-0.0, 6.161, -8.13], [-3.08, 7.7, -7.102], [-0.004, 4.602, -7.077], [-3.07, 4.63, -7.078], [-0.009, 1.535, -7.077], [-3.077, 1.562, -7.076], [1.542, 4.612, -5.997], [-1.543, 7.706, -5.997], [-4.618, 4.62, -5.995], [-1.538, 4.62, -5.984], [-1.541, 1.541, -5.985], [-4.62, 3.083, -4.9], [1.541, 3.078, -4.9], [1.538, 6.154, -4.902], [-1.54, 3.08, -4.895], [-1.539, 6.164, -4.901], [0.0, 6.157, -3.81], [-3.079, 3.079, -3.81], [-3.079, 6.157, -3.81], [0.0, 0.0, -3.81], [0.0, 3.079, -3.81], [-3.079, 1.539, -2.721], [-3.079, 4.618, -2.721], [-3.079, 7.696, -2.721], [0.0, 1.539, -2.721], [0.0, 4.618, -2.721], [1.539, 4.618, -1.633], [-1.539, 1.539, -1.633], [-1.539, 4.618, -1.633], [-1.539, 7.696, -1.633], [-4.618, 4.618, -1.633], [1.539, 6.157, -0.544], [-1.539, 3.079, -0.544], [-1.539, 6.157, -0.544], [-4.618, 3.079, -0.544], [1.539, 3.079, -0.544], [-3.079, 6.157, 0.544], [0.0, 0.0, 0.544], [0.0, 3.079, 0.544], [0.0, 6.157, 0.544], [-3.079, 3.079, 0.544], [-3.079, 7.696, 1.633], [0.0, 1.539, 1.633], [0.0, 4.618, 1.633], [-3.079, 1.539, 1.633], [-3.079, 4.618, 1.633], [-1.539, 4.618, 2.721], [-1.539, 7.696, 2.721], [-4.618, 4.618, 2.721], [1.539, 4.618, 2.721], [-1.539, 1.539, 2.721], [-1.539, 6.157, 3.81], [-4.618, 3.079, 3.81], [1.539, 3.079, 3.81], [1.539, 6.157, 3.81], [-1.539, 3.079, 3.81], [0.001, 3.075, 4.9], [0.0, 6.154, 4.899], [-3.078, 3.079, 4.899], [-3.078, 6.158, 4.9], [0.0, -0.001, 4.9], [0.0, 7.694, 5.983], [-3.076, 4.619, 5.989], [-0.003, 4.613, 5.99], [0.006, 1.536, 5.992], [-3.084, 7.697, 5.992], [-1.539, 1.534, 7.073], [-1.538, 7.694, 7.074], [-1.539, 4.614, 7.084], [-4.609, 4.617, 7.086], [1.531, 4.612, 7.086], [-1.547, 6.162, 8.166], [1.52, 6.156, 8.165], [-1.531, 3.065, 8.166], [-4.597, 3.072, 8.165], [1.54, 3.075, 8.19], [3.079, 6.152, 9.219], [-0.027, 6.177, 9.272], [-3.049, 3.047, 9.273], [-3.069, 6.152, 9.278], [-0.007, 3.074, 9.278], [-0.023, 1.508, 10.326], [-3.054, 7.718, 10.326], [-0.038, 4.635, 10.339], [-3.039, 4.59, 10.338], [0.001, 7.69, 10.419], [-4.613, 4.37, 11.325], [1.535, 4.85, 11.327], [-1.539, 4.612, 11.535], [-1.508, 1.467, 11.555], [-1.57, 7.762, 11.554], [-4.603, 6.15, 12.852], [-2.011, 6.13, 13.886], [-1.048, 3.093, 13.887], [1.63, 5.727, 13.899], [-4.683, 3.5, 13.898], [-3.068, 1.533, 15.082], [-4.607, 6.153, 15.16], [-0.47, 1.424, 16.384], [-0.099, 5.096, 16.376], [-2.962, 4.13, 16.376], [-2.586, 7.8, 16.388], [-4.607, 6.15, 17.664], [-3.066, 1.534, 17.607], [-2.001, 6.052, 18.906], [-4.706, 3.546, 18.909], [1.648, 5.681, 18.908], [-1.056, 3.17, 18.908], [-3.068, 1.532, 20.207], [-4.605, 6.152, 20.15], [-0.472, 1.425, 21.44], [-0.101, 5.092, 21.43], [-2.958, 4.132, 21.429], [-2.585, 7.799, 21.441]]}, "structure_relaxed_in_r2scan": {"lattice_angstrom": [[3.079, 6.157, 0.0], [-6.157, 3.079, 0.0], [-1.53, -1.543, 36.71]], "species": ["Si", "Si", "Hf", "Hf", "Hf", "Hf", "Si", "Si", "Si", "Si", "Si", "Si", "C", "C", "C", "C", "C", "Si", "Si", "Si", "Si", "Si", "C", "C", "C", "C", "C", "Si", "Si", "Si", "Si", "Si", "C", "C", "C", "C", "C", "Si", "Si", "Si", "Si", "Si", "C", "C", "C", "C", "C", "Si", "Si", "Si", "Si", "Si", "C", "C", "C", "C", "C", "Si", "Si", "Si", "Si", "Si", "C", "C", "C", "C", "C", "Si", "Si", "Si", "Si", "Si", "C", "C", "C", "C", "C", "Si", "Si", "Si", "Si", "Si", "C", "C", "C", "C", "C", "Si", "Si", "Si", "Si", "Si", "C", "C", "C", "C", "C", "Si", "Si", "Si", "Si", "Si", "C", "C", "C", "C", "C", "Si", "Si", "Si", "Si", "Si", "Si", "Hf", "Hf", "Hf", "Hf", "Si", "Si", "Hf", "Hf", "Hf", "Hf", "Si", "Si", "Hf", "Hf", "Hf", "Hf", "Si", "Si", "Hf", "Hf", "Hf", "Hf"], "cartesian_positions_angstrom": [[-3.079, 7.696, -14.076], [-1.539, 3.077, -13.993], [0.417, 4.69, -12.8], [-0.416, 7.62, -12.801], [-3.112, 5.087, -12.798], [0.034, 1.068, -12.797], [-3.078, 7.693, -11.773], [-1.556, 1.494, -10.458], [-1.527, 4.666, -10.458], [-4.614, 4.62, -10.436], [-1.326, 7.704, -10.234], [1.327, 4.613, -10.234], [-1.54, 3.08, -9.338], [1.521, 3.046, -9.245], [-4.599, 3.115, -9.246], [-1.519, 6.142, -9.232], [1.519, 6.174, -9.232], [-3.08, 6.155, -8.174], [0.001, 0.005, -8.175], [-0.027, 3.054, -8.18], [-3.052, 3.106, -8.179], [0.0, 6.158, -8.126], [-3.078, 7.698, -7.09], [-0.005, 4.601, -7.076], [-3.07, 4.625, -7.076], [-0.009, 1.534, -7.076], [-3.073, 1.558, -7.076], [1.54, 4.611, -5.992], [-1.54, 7.704, -5.992], [-4.618, 4.619, -5.993], [-1.538, 4.618, -5.982], [-1.54, 1.54, -5.982], [-4.62, 3.081, -4.9], [1.541, 3.077, -4.9], [1.538, 6.153, -4.901], [-1.539, 3.079, -4.894], [-1.538, 6.162, -4.901], [0.0, 6.157, -3.81], [-3.079, 3.079, -3.81], [-3.079, 6.157, -3.81], [0.0, 0.0, -3.81], [0.0, 3.079, -3.81], [-3.079, 1.539, -2.721], [-3.079, 4.618, -2.721], [-3.079, 7.696, -2.721], [0.0, 1.539, -2.721], [0.0, 4.618, -2.721], [1.539, 4.618, -1.633], [-1.539, 1.539, -1.633], [-1.539, 4.618, -1.633], [-1.539, 7.696, -1.633], [-4.618, 4.618, -1.633], [1.539, 6.157, -0.544], [-1.539, 3.079, -0.544], [-1.539, 6.157, -0.544], [-4.618, 3.079, -0.544], [1.539, 3.079, -0.544], [-3.079, 6.157, 0.544], [0.0, 0.0, 0.544], [0.0, 3.079, 0.544], [0.0, 6.157, 0.544], [-3.079, 3.079, 0.544], [-3.079, 7.696, 1.633], [0.0, 1.539, 1.633], [0.0, 4.618, 1.633], [-3.079, 1.539, 1.633], [-3.079, 4.618, 1.633], [-1.539, 4.618, 2.721], [-1.539, 7.696, 2.721], [-4.618, 4.618, 2.721], [1.539, 4.618, 2.721], [-1.539, 1.539, 2.721], [-1.539, 6.157, 3.81], [-4.618, 3.079, 3.81], [1.539, 3.079, 3.81], [1.539, 6.157, 3.81], [-1.539, 3.079, 3.81], [0.0, 3.076, 4.9], [0.0, 6.155, 4.898], [-3.078, 3.079, 4.898], [-3.079, 6.158, 4.9], [0.0, -0.001, 4.899], [0.001, 7.695, 5.984], [-3.076, 4.62, 5.991], [-0.002, 4.614, 5.99], [0.005, 1.536, 5.992], [-3.083, 7.698, 5.992], [-1.54, 1.537, 7.073], [-1.538, 7.696, 7.072], [-1.539, 4.616, 7.083], [-4.61, 4.617, 7.083], [1.532, 4.615, 7.083], [-1.544, 6.164, 8.167], [1.522, 6.16, 8.166], [-1.533, 3.068, 8.167], [-4.599, 3.071, 8.166], [1.54, 3.077, 8.182], [3.08, 6.155, 9.217], [-0.025, 6.182, 9.27], [-3.052, 3.05, 9.27], [-3.074, 6.154, 9.267], [-0.003, 3.077, 9.267], [-0.016, 1.516, 10.324], [-3.061, 7.715, 10.324], [-0.034, 4.634, 10.338], [-3.043, 4.597, 10.338], [0.001, 7.694, 10.428], [-4.611, 4.403, 11.326], [1.534, 4.828, 11.327], [-1.539, 4.618, 11.529], [-1.492, 1.518, 11.55], [-1.583, 7.711, 11.551], [-4.606, 6.153, 12.866], [-2.001, 6.12, 13.891], [-1.061, 3.107, 13.89], [1.623, 5.737, 13.894], [-4.683, 3.49, 13.893], [-3.07, 1.535, 15.087], [-4.61, 6.152, 15.17], [-0.472, 1.424, 16.366], [-0.103, 5.091, 16.362], [-2.958, 4.135, 16.362], [-2.588, 7.802, 16.366], [-4.609, 6.152, 17.684], [-3.07, 1.535, 17.615], [-1.998, 6.061, 18.911], [-4.7, 3.541, 18.894], [1.64, 5.684, 18.893], [-1.062, 3.165, 18.912], [-3.069, 1.534, 20.19], [-4.609, 6.152, 20.12], [-0.469, 1.422, 21.442], [-0.101, 5.094, 21.439], [-2.959, 4.131, 21.438], [-2.59, 7.802, 21.442]]}}, {"contact_face": "(101)", "contact_strains_percent": [-1.7, -6.1], "area_angstrom2": 75.8, "formula": "C76Hf42Si104", "electron_barrier_eV": 0.4, "hole_barrier_eV": 1.82, "interface_energy_J_per_m2": 2.31, "rough_electron_barriers_at_the_semiconductors_upper_and_lower_faces_from_the_field_in_its_middle_eV": [0.28, 0.51], "k_mesh": [4, 2, 1], "largest_force_eV_per_angstrom": 0.245, "relaxation_settled": true, "thickest_mixed_layer_angstrom": 0.0, "contact_atoms": 63, "contact_atoms_over_3.6_angstrom_from_the_semiconductors": 40, "structure_from_the_learned_potential": {"lattice_angstrom": [[-6.157, 0.0, 0.0], [-3.079, -12.314, 0.0], [1.506, 5.826, 37.156]], "species": ["Hf", "Hf", "Hf", "Si", "Si", "Si", "Hf", "Hf", "Hf", "Hf", "Hf", "Hf", "Si", "Si", "Si", "Hf", "Hf", "Hf", "Si", "Si", "Si", "Si", "Si", "Si", "Si", "Si", "Si", "Si", "C", "C", "C", "C", "C", "C", "C", "C", "Si", "Si", "Si", "Si", "Si", "Si", "Si", "Si", "C", "C", "C", "C", "C", "C", "C", "C", "Si", "Si", "Si", "Si", "Si", "Si", "Si", "Si", "C", "C", "C", "C", "C", "C", "C", "C", "Si", "Si", "Si", "Si", "Si", "Si", "Si", "Si", "C", "C", "C", "C", "C", "C", "C", "C", "Si", "Si", "Si", "Si", "Si", "Si", "Si", "Si", "C", "C", "C", "C", "C", "C", "C", "C", "Si", "Si", "Si", "Si", "Si", "Si", "Si", "Si", "C", "C", "C", "C", "C", "C", "C", "C", "Si", "Si", "Si", "Si", "Si", "Si", "Si", "Si", "C", "C", "C", "C", "C", "C", "C", "C", "Si", "Si", "Si", "Si", "Si", "Si", "Si", "Si", "C", "C", "C", "C", "C", "C", "C", "C", "Si", "Si", "Si", "Si", "Si", "Si", "Si", "Si", "C", "C", "C", "C", "C", "C", "C", "C", "Si", "Si", "Si", "Si", "Si", "Si", "Si", "Si", "C", "C", "C", "Si", "C", "Hf", "Hf", "Hf", "Si", "Si", "Si", "Hf", "Hf", "Hf", "Hf", "Hf", "Hf", "Si", "Si", "Si", "Hf", "Hf", "Hf", "Hf", "Hf", "Hf", "Si", "Si", "Si", "Hf", "Hf", "Hf", "Hf", "Hf", "Hf", "Si", "Si", "Si", "Hf", "Hf", "Hf", "Hf", "Hf", "Hf", "Si", "Si", "Si", "Hf", "Hf", "Hf"], "cartesian_positions_angstrom": [[-7.152, -4.796, -15.43], [-4.056, -8.893, -15.344], [-4.048, -0.699, -15.247], [-4.989, -3.232, -15.075], [-1.871, -7.314, -14.975], [-4.971, -11.392, -14.912], [-4.065, -5.752, -14.798], [-0.943, -1.596, -14.765], [-7.157, -9.842, -14.647], [-2.898, -3.275, -13.33], [-6.018, -7.365, -12.97], [-2.943, -11.388, -12.954], [-1.872, -5.72, -13.01], [-5.064, -9.782, -12.921], [-4.904, -1.6, -12.688], [-6.012, -4.118, -12.656], [-2.929, -8.169, -12.587], [-6.025, -12.177, -12.416], [-0.974, -1.646, -12.158], [-4.016, -5.718, -12.151], [-7.845, -10.847, -10.458], [-7.456, -7.678, -10.451], [-4.412, -10.852, -10.434], [-4.805, -7.675, -10.421], [-1.308, -4.559, -10.38], [-4.275, -1.488, -10.265], [-4.884, -4.607, -10.234], [-1.862, -1.5, -10.098], [-7.662, -9.262, -9.365], [-4.604, -9.256, -9.353], [-7.695, -6.135, -9.331], [-4.598, -3.053, -9.243], [-4.659, -6.17, -9.234], [-7.715, -12.296, -9.219], [-1.562, -3.098, -9.195], [-4.611, -12.269, -9.16], [-3.056, -9.228, -8.251], [-6.147, -9.26, -8.238], [-3.08, -6.161, -8.221], [-6.185, -6.159, -8.162], [-6.158, -3.052, -8.145], [-9.227, -12.305, -8.129], [-6.171, -12.27, -8.123], [-3.084, -3.1, -8.114], [-3.071, -7.7, -7.132], [-6.168, -7.72, -7.114], [-3.068, -10.742, -7.092], [-6.161, -4.612, -7.08], [-3.086, -4.646, -7.076], [-6.158, -10.744, -7.065], [-3.083, -1.532, -7.063], [-6.154, -1.533, -7.054], [-4.616, -7.703, -6.02], [-7.7, -7.706, -6.01], [-4.609, -10.755, -5.993], [-7.698, -10.752, -5.986], [-1.543, -4.623, -5.985], [-4.622, -4.63, -5.984], [-1.541, -1.534, -5.975], [-4.616, -1.536, -5.969], [-7.699, -9.226, -4.896], [-1.539, -6.165, -4.908], [-1.542, -3.08, -4.898], [-4.616, -9.226, -4.904], [-4.62, -6.169, -4.908], [-4.617, -3.084, -4.898], [-4.618, 0.011, -4.899], [-1.538, 0.01, -4.902], [-6.157, -12.314, -3.81], [-6.157, -9.236, -3.81], [-6.157, -6.157, -3.81], [-3.079, -12.314, -3.81], [-3.079, -9.236, -3.81], [-3.079, -6.157, -3.81], [-3.079, -3.079, -3.81], [-6.157, -3.079, -3.81], [-6.157, -10.775, -2.721], [-6.157, -7.696, -2.721], [-6.157, -4.618, -2.721], [-3.079, -10.775, -2.721], [-3.079, -7.696, -2.721], [-3.079, -4.618, -2.721], [-3.079, -1.539, -2.721], [-6.157, -1.539, -2.721], [-1.539, -1.539, -1.633], [-4.618, -10.775, -1.633], [-4.618, -7.696, -1.633], [-4.618, -1.539, -1.633], [-7.696, -10.775, -1.633], [-7.696, -7.696, -1.633], [-1.539, -4.618, -1.633], [-4.618, -4.618, -1.633], [-1.539, 0.0, -0.544], [-4.618, -9.236, -0.544], [-4.618, -6.157, -0.544], [-4.618, 0.0, -0.544], [-7.696, -9.236, -0.544], [-1.539, -6.157, -0.544], [-1.539, -3.079, -0.544], [-4.618, -3.079, -0.544], [-6.157, -3.079, 0.544], [-3.079, -12.314, 0.544], [-3.079, -9.236, 0.544], [-3.079, -3.079, 0.544], [-6.157, -12.314, 0.544], [-6.157, -9.236, 0.544], [-6.157, -6.157, 0.544], [-3.079, -6.157, 0.544], [-6.157, -1.539, 1.633], [-3.079, -10.775, 1.633], [-3.079, -7.696, 1.633], [-3.079, -1.539, 1.633], [-6.157, -10.775, 1.633], [-6.157, -7.696, 1.633], [-6.157, -4.618, 1.633], [-3.079, -4.618, 1.633], [-4.618, -4.618, 2.721], [-4.618, -1.539, 2.721], [-7.696, -10.775, 2.721], [-1.539, -4.618, 2.721], [-1.539, -1.539, 2.721], [-4.618, -10.775, 2.721], [-4.618, -7.696, 2.721], [-7.696, -7.696, 2.721], [-4.618, -3.079, 3.81], [-7.696, -12.314, 3.81], [-7.696, -9.236, 3.81], [-1.539, -3.079, 3.81], [-4.618, -12.314, 3.81], [-4.618, -9.236, 3.81], [-4.618, -6.157, 3.81], [-1.539, -6.157, 3.81], [-3.079, -6.155, 4.896], [-3.082, -3.082, 4.903], [-6.159, -12.323, 4.898], [-6.155, -6.167, 4.897], [-6.159, -3.082, 4.894], [-3.076, -12.322, 4.889], [-3.074, -9.228, 4.887], [-6.155, -9.229, 4.895], [-3.063, -10.777, 5.96], [-6.145, -10.774, 5.975], [-3.069, -7.687, 5.988], [-6.162, -4.625, 5.982], [-6.167, -1.546, 5.997], [-6.148, -7.697, 6.011], [-3.088, -4.62, 6.008], [-3.1, -1.55, 6.014], [-4.59, -10.756, 7.03], [-7.69, -10.774, 7.038], [-1.531, -4.638, 7.072], [-1.547, -1.539, 7.077], [-4.585, -7.691, 7.089], [-7.704, -7.694, 7.091], [-4.644, -4.633, 7.081], [-4.648, -1.561, 7.105], [-4.615, -12.292, 8.123], [-7.682, -9.253, 8.145], [-4.553, -9.237, 8.151], [-1.546, -3.073, 8.16], [-7.707, -12.32, 8.154], [-4.614, -6.164, 8.192], [-7.669, -6.174, 8.2], [-4.693, -3.097, 8.225], [-6.115, -9.247, 9.156], [-3.088, -3.424, 9.185], [-6.157, -12.191, 9.19], [-3.088, -12.009, 9.205], [-3.083, -5.798, 9.239], [-3.017, -9.475, 9.288], [-6.265, -3.268, 9.318], [-6.109, -6.187, 9.313], [-6.24, -10.726, 10.28], [-6.065, -7.835, 10.308], [-6.35, -4.749, 10.507], [-2.687, -1.476, 10.817], [-2.912, -8.998, 11.1], [-4.237, -10.919, 11.408], [-7.715, -7.035, 11.435], [-4.63, -3.041, 11.492], [-0.418, -1.278, 11.505], [-6.575, -9.501, 11.697], [-3.555, -5.392, 11.735], [-7.512, -11.991, 11.936], [-1.518, -3.717, 12.001], [-4.544, -7.808, 11.984], [-5.674, -5.279, 13.426], [-2.471, -9.396, 13.443], [-2.52, -1.158, 13.503], [-6.58, -7.764, 13.807], [-3.434, -11.865, 13.811], [-3.528, -3.682, 13.883], [-5.681, -2.093, 14.095], [-5.613, -10.286, 14.114], [-2.583, -6.192, 14.2], [-7.5, -11.903, 15.535], [-1.376, -3.692, 15.554], [-4.451, -7.801, 15.546], [-3.496, -10.314, 15.857], [-3.542, -2.111, 15.883], [-6.593, -6.202, 15.88], [-1.354, -0.518, 16.239], [-4.451, -4.626, 16.276], [-7.504, -8.72, 16.238], [-5.626, -10.326, 17.596], [-5.643, -2.123, 17.63], [-2.558, -6.222, 17.628], [-3.476, -8.734, 17.968], [-3.479, -0.529, 17.961], [-6.563, -4.634, 18.006], [-8.716, -11.256, 18.304], [-2.567, -3.05, 18.333], [-5.634, -7.147, 18.316], [-7.507, -8.738, 19.677], [-1.35, -0.558, 19.687], [-4.435, -4.648, 19.758], [-3.536, -7.165, 20.053], [-6.592, -11.266, 20.007], [-6.599, -3.082, 20.069], [-4.442, -9.675, 20.403], [-4.443, -1.483, 20.39], [-7.52, -5.596, 20.446]]}, "structure_relaxed_in_r2scan": {"lattice_angstrom": [[-6.157, 0.0, 0.0], [-3.079, -12.314, 0.0], [1.605, 5.405, 37.16]], "species": ["Hf", "Hf", "Hf", "Si", "Si", "Si", "Hf", "Hf", "Hf", "Hf", "Hf", "Hf", "Si", "Si", "Si", "Hf", "Hf", "Hf", "Si", "Si", "Si", "Si", "Si", "Si", "Si", "Si", "Si", "Si", "C", "C", "C", "C", "C", "C", "C", "C", "Si", "Si", "Si", "Si", "Si", "Si", "Si", "Si", "C", "C", "C", "C", "C", "C", "C", "C", "Si", "Si", "Si", "Si", "Si", "Si", "Si", "Si", "C", "C", "C", "C", "C", "C", "C", "C", "Si", "Si", "Si", "Si", "Si", "Si", "Si", "Si", "C", "C", "C", "C", "C", "C", "C", "C", "Si", "Si", "Si", "Si", "Si", "Si", "Si", "Si", "C", "C", "C", "C", "C", "C", "C", "C", "Si", "Si", "Si", "Si", "Si", "Si", "Si", "Si", "C", "C", "C", "C", "C", "C", "C", "C", "Si", "Si", "Si", "Si", "Si", "Si", "Si", "Si", "C", "C", "C", "C", "C", "C", "C", "C", "Si", "Si", "Si", "Si", "Si", "Si", "Si", "Si", "C", "C", "C", "C", "C", "C", "C", "C", "Si", "Si", "Si", "Si", "Si", "Si", "Si", "Si", "C", "C", "C", "C", "C", "C", "C", "C", "Si", "Si", "Si", "Si", "Si", "Si", "Si", "Si", "C", "C", "C", "Si", "C", "Hf", "Hf", "Hf", "Si", "Si", "Si", "Hf", "Hf", "Hf", "Hf", "Hf", "Hf", "Si", "Si", "Si", "Hf", "Hf", "Hf", "Hf", "Hf", "Hf", "Si", "Si", "Si", "Hf", "Hf", "Hf", "Hf", "Hf", "Hf", "Si", "Si", "Si", "Hf", "Hf", "Hf", "Hf", "Hf", "Hf", "Si", "Si", "Si", "Hf", "Hf", "Hf"], "cartesian_positions_angstrom": [[-7.148, -4.626, -15.402], [-4.044, -8.71, -15.403], [-4.054, -0.51, -15.283], [-5.0, -3.064, -15.07], [-1.87, -7.155, -14.99], [-4.968, -11.209, -14.939], [-4.052, -5.579, -14.784], [-0.954, -1.436, -14.771], [-7.162, -9.678, -14.65], [-2.878, -3.131, -13.379], [-5.989, -7.223, -13.005], [-2.951, -11.269, -13.0], [-1.834, -5.584, -12.991], [-5.029, -9.637, -13.033], [-4.884, -1.48, -12.734], [-5.991, -3.992, -12.647], [-2.901, -8.066, -12.603], [-6.036, -12.006, -12.494], [-0.982, -1.481, -12.189], [-3.992, -5.577, -12.167], [-7.804, -10.833, -10.471], [-7.442, -7.67, -10.445], [-4.483, -10.856, -10.443], [-4.815, -7.658, -10.422], [-1.282, -4.536, -10.381], [-4.282, -1.49, -10.282], [-4.868, -4.601, -10.236], [-1.847, -1.502, -10.115], [-7.658, -9.249, -9.367], [-4.605, -9.249, -9.37], [-7.677, -6.116, -9.34], [-4.602, -3.048, -9.241], [-4.651, -6.16, -9.234], [-7.716, -12.298, -9.233], [-1.554, -3.086, -9.19], [-4.61, -12.274, -9.163], [-3.054, -9.222, -8.264], [-6.146, -9.261, -8.238], [-3.069, -6.154, -8.226], [-6.175, -6.156, -8.156], [-6.154, -3.044, -8.135], [-9.226, -12.31, -8.135], [-6.169, -12.275, -8.128], [-3.082, -3.104, -8.114], [-3.067, -7.695, -7.131], [-6.169, -7.714, -7.109], [-3.068, -10.742, -7.102], [-6.16, -4.607, -7.072], [-3.082, -4.643, -7.07], [-6.159, -10.746, -7.067], [-3.082, -1.533, -7.062], [-6.153, -1.529, -7.042], [-4.613, -7.702, -6.023], [-7.7, -7.71, -6.007], [-4.607, -10.757, -6.0], [-7.7, -10.755, -5.991], [-1.541, -4.622, -5.981], [-4.621, -4.632, -5.982], [-1.543, -1.534, -5.973], [-4.614, -1.538, -5.969], [-7.7, -9.231, -4.894], [-1.538, -6.165, -4.906], [-1.542, -3.079, -4.895], [-4.615, -9.226, -4.906], [-4.62, -6.169, -4.905], [-4.616, -3.085, -4.895], [-4.618, 0.01, -4.898], [-1.537, 0.013, -4.901], [-6.157, -12.314, -3.81], [-6.157, -9.236, -3.81], [-6.157, -6.157, -3.81], [-3.079, -12.314, -3.81], [-3.079, -9.236, -3.81], [-3.079, -6.157, -3.81], [-3.079, -3.079, -3.81], [-6.157, -3.079, -3.81], [-6.157, -10.775, -2.721], [-6.157, -7.696, -2.721], [-6.157, -4.618, -2.721], [-3.079, -10.775, -2.721], [-3.079, -7.696, -2.721], [-3.079, -4.618, -2.721], [-3.079, -1.539, -2.721], [-6.157, -1.539, -2.721], [-1.539, -1.539, -1.633], [-4.618, -10.775, -1.633], [-4.618, -7.696, -1.633], [-4.618, -1.539, -1.633], [-7.696, -10.775, -1.633], [-7.696, -7.696, -1.633], [-1.539, -4.618, -1.633], [-4.618, -4.618, -1.633], [-1.539, 0.0, -0.544], [-4.618, -9.236, -0.544], [-4.618, -6.157, -0.544], [-4.618, 0.0, -0.544], [-7.696, -9.236, -0.544], [-1.539, -6.157, -0.544], [-1.539, -3.079, -0.544], [-4.618, -3.079, -0.544], [-6.157, -3.079, 0.544], [-3.079, -12.314, 0.544], [-3.079, -9.236, 0.544], [-3.079, -3.079, 0.544], [-6.157, -12.314, 0.544], [-6.157, -9.236, 0.544], [-6.157, -6.157, 0.544], [-3.079, -6.157, 0.544], [-6.157, -1.539, 1.633], [-3.079, -10.775, 1.633], [-3.079, -7.696, 1.633], [-3.079, -1.539, 1.633], [-6.157, -10.775, 1.633], [-6.157, -7.696, 1.633], [-6.157, -4.618, 1.633], [-3.079, -4.618, 1.633], [-4.618, -4.618, 2.721], [-4.618, -1.539, 2.721], [-7.696, -10.775, 2.721], [-1.539, -4.618, 2.721], [-1.539, -1.539, 2.721], [-4.618, -10.775, 2.721], [-4.618, -7.696, 2.721], [-7.696, -7.696, 2.721], [-4.618, -3.079, 3.81], [-7.696, -12.314, 3.81], [-7.696, -9.236, 3.81], [-1.539, -3.079, 3.81], [-4.618, -12.314, 3.81], [-4.618, -9.236, 3.81], [-4.618, -6.157, 3.81], [-1.539, -6.157, 3.81], [-3.08, -6.154, 4.904], [-3.082, -3.082, 4.897], [-6.161, -12.316, 4.896], [-6.155, -6.168, 4.901], [-6.159, -3.078, 4.893], [-3.077, -12.314, 4.894], [-3.075, -9.22, 4.905], [-6.156, -9.22, 4.905], [-3.063, -10.771, 5.976], [-6.148, -10.769, 5.974], [-3.07, -7.68, 6.01], [-6.144, -4.622, 5.973], [-6.159, -1.537, 5.984], [-6.149, -7.69, 6.022], [-3.079, -4.609, 5.999], [-3.093, -1.544, 5.989], [-4.606, -10.764, 7.053], [-7.679, -10.769, 7.062], [-1.516, -4.638, 7.054], [-1.548, -1.533, 7.06], [-4.592, -7.691, 7.125], [-7.701, -7.692, 7.127], [-4.63, -4.627, 7.082], [-4.636, -1.546, 7.09], [-4.618, -12.315, 8.136], [-7.678, -9.256, 8.192], [-4.579, -9.251, 8.175], [-1.537, -3.073, 8.117], [-7.684, -12.324, 8.161], [-4.59, -6.135, 8.194], [-7.648, -6.141, 8.201], [-4.672, -3.067, 8.192], [-6.114, -9.231, 9.256], [-3.066, -3.386, 9.145], [-6.15, -12.235, 9.243], [-3.076, -12.05, 9.197], [-3.061, -5.823, 9.275], [-3.055, -9.537, 9.288], [-6.258, -3.172, 9.299], [-6.093, -6.124, 9.327], [-6.185, -10.772, 10.335], [-6.004, -7.708, 10.267], [-6.247, -4.638, 10.421], [-2.585, -1.602, 10.841], [-3.028, -9.157, 11.115], [-4.194, -11.093, 11.451], [-7.768, -7.398, 11.425], [-4.498, -3.28, 11.45], [-0.275, -1.482, 11.437], [-6.522, -9.817, 11.927], [-3.443, -5.564, 11.878], [-7.408, -12.206, 12.032], [-1.386, -3.923, 12.065], [-4.592, -7.97, 11.938], [-5.56, -5.501, 13.554], [-2.468, -9.604, 13.464], [-2.436, -1.426, 13.516], [-6.504, -8.02, 13.88], [-3.356, -12.113, 13.845], [-3.422, -3.953, 13.89], [-5.566, -2.359, 14.105], [-5.513, -10.565, 14.242], [-2.469, -6.445, 14.244], [-7.425, -12.185, 15.541], [-1.277, -3.955, 15.544], [-4.363, -8.061, 15.576], [-3.387, -10.574, 15.908], [-3.439, -2.375, 15.907], [-6.506, -6.472, 15.927], [-1.259, -0.773, 16.276], [-4.368, -4.89, 16.303], [-7.425, -8.984, 16.282], [-5.538, -10.591, 17.603], [-5.544, -2.38, 17.631], [-2.464, -6.484, 17.642], [-3.402, -8.998, 17.988], [-3.399, -0.79, 17.973], [-6.48, -4.888, 18.016], [-8.617, -11.513, 18.335], [-2.468, -3.306, 18.347], [-5.542, -7.399, 18.354], [-7.429, -9.005, 19.686], [-1.259, -0.816, 19.672], [-4.351, -4.903, 19.748], [-3.437, -7.416, 20.064], [-6.493, -11.525, 20.024], [-6.487, -3.332, 20.065], [-4.355, -9.926, 20.434], [-4.35, -1.734, 20.401], [-7.428, -5.842, 20.45]]}}, {"contact_face": "(001)", "contact_strains_percent": [-6.1, -6.1], "area_angstrom2": 37.9, "formula": "C37Hf20Si44", "electron_barrier_eV": 0.67, "hole_barrier_eV": 1.56, "interface_energy_J_per_m2": 1.87, "rough_electron_barriers_at_the_semiconductors_upper_and_lower_faces_from_the_field_in_its_middle_eV": [0.52, 0.81], "k_mesh": [4, 4, 1], "largest_force_eV_per_angstrom": 0.092, "relaxation_settled": true, "thickest_mixed_layer_angstrom": 0.0, "contact_atoms": 28, "contact_atoms_over_3.6_angstrom_from_the_semiconductors": 16, "structure_from_the_learned_potential": {"lattice_angstrom": [[6.157, 0.0, 0.0], [0.0, 6.157, 0.0], [2.019, -2.196, 33.467]], "species": ["Hf", "Hf", "Hf", "Hf", "Si", "Si", "Hf", "Hf", "Hf", "Hf", "C", "C", "Si", "Si", "Si", "Si", "C", "C", "C", "C", "Si", "Si", "Si", "Si", "C", "C", "C", "C", "Si", "Si", "Si", "Si", "C", "C", "C", "C", "Si", "Si", "Si", "Si", "C", "C", "C", "C", "Si", "Si", "Si", "Si", "C", "C", "C", "C", "Si", "Si", "Si", "Si", "C", "C", "C", "C", "Si", "Si", "Si", "Si", "C", "C", "C", "C", "Si", "Si", "Si", "Si", "C", "C", "C", "C", "Si", "Si", "Si", "Si", "C", "C", "C", "Hf", "Hf", "Hf", "Hf", "Si", "Si", "Hf", "Hf", "Hf", "Hf", "Si", "Si", "Hf", "Hf", "Hf", "Hf", "Si", "Si"], "cartesian_positions_angstrom": [[5.89, 0.593, -13.519], [2.812, 5.61, -13.522], [1.691, 2.549, -13.519], [4.772, 3.657, -13.515], [0.713, 4.712, -12.108], [3.782, 1.49, -12.104], [5.95, 2.647, -10.822], [2.869, 3.557, -10.815], [4.833, 5.732, -10.552], [1.745, 0.468, -10.54], [4.559, 3.335, -9.284], [1.48, 2.844, -9.285], [3.214, 6.124, -8.223], [6.119, 0.03, -8.206], [3.045, 3.067, -8.153], [6.124, 3.102, -8.153], [3.098, 1.522, -7.089], [0.018, 4.638, -7.077], [3.063, 4.613, -7.071], [6.132, 1.554, -7.07], [1.538, 1.536, -6.007], [4.618, 4.62, -5.995], [1.542, 4.636, -5.985], [4.616, 1.531, -5.98], [1.538, 0.01, -4.898], [1.541, 3.08, -4.908], [4.616, -0.004, -4.896], [4.618, 3.08, -4.899], [3.079, 3.079, -3.81], [3.079, 0.0, -3.81], [6.157, 3.079, -3.81], [6.157, 0.0, -3.81], [3.079, 4.618, -2.721], [3.079, 1.539, -2.721], [6.157, 4.618, -2.721], [6.157, 1.539, -2.721], [4.618, 1.539, -1.633], [4.618, 4.618, -1.633], [1.539, 1.539, -1.633], [1.539, 4.618, -1.633], [4.618, 3.079, -0.544], [4.618, 0.0, -0.544], [1.539, 3.079, -0.544], [1.539, 0.0, -0.544], [0.0, 0.0, 0.544], [0.0, 3.079, 0.544], [3.079, 0.0, 0.544], [3.079, 3.079, 0.544], [0.0, 1.539, 1.633], [0.0, 4.618, 1.633], [3.079, 1.539, 1.633], [3.079, 4.618, 1.633], [1.539, 4.618, 2.721], [1.539, 1.539, 2.721], [4.618, 4.618, 2.721], [4.618, 1.539, 2.721], [1.539, 0.0, 3.81], [1.539, 3.079, 3.81], [4.618, 0.0, 3.81], [4.618, 3.079, 3.81], [3.078, 3.079, 4.894], [3.079, 0.002, 4.893], [6.159, 3.069, 4.904], [6.157, -0.0, 4.904], [3.079, 4.622, 5.979], [3.076, 1.542, 5.983], [6.156, 4.612, 5.989], [0.005, 1.533, 6.015], [1.545, 4.623, 7.066], [4.611, 4.607, 7.067], [4.594, 1.534, 7.081], [1.565, 1.534, 7.1], [1.54, 3.096, 8.155], [4.609, -0.001, 8.148], [4.584, 3.063, 8.179], [1.558, 6.148, 8.189], [6.143, 3.125, 9.208], [6.134, 0.053, 9.234], [3.037, 3.261, 9.293], [3.128, 5.802, 9.284], [0.078, 1.617, 10.302], [6.107, 4.73, 10.322], [2.821, 2.545, 11.084], [1.603, 0.452, 11.554], [3.812, 4.481, 11.669], [4.622, 1.332, 11.701], [0.67, 3.395, 11.808], [2.726, 2.46, 13.144], [5.806, 5.541, 13.214], [3.682, 0.353, 14.529], [4.829, 3.399, 14.501], [0.642, 1.473, 14.51], [1.762, 4.545, 14.511], [2.729, 2.454, 15.9], [5.802, 5.521, 15.855], [0.611, 3.419, 17.238], [1.755, 0.33, 17.224], [3.7, 4.563, 17.238], [4.845, 1.474, 17.229], [5.807, 5.522, 18.573], [2.728, 2.449, 18.564]]}, "structure_relaxed_in_r2scan": {"lattice_angstrom": [[6.157, 0.0, 0.0], [0.0, 6.157, 0.0], [2.104, -2.066, 33.343]], "species": ["Hf", "Hf", "Hf", "Hf", "Si", "Si", "Hf", "Hf", "Hf", "Hf", "C", "C", "Si", "Si", "Si", "Si", "C", "C", "C", "C", "Si", "Si", "Si", "Si", "C", "C", "C", "C", "Si", "Si", "Si", "Si", "C", "C", "C", "C", "Si", "Si", "Si", "Si", "C", "C", "C", "C", "Si", "Si", "Si", "Si", "C", "C", "C", "C", "Si", "Si", "Si", "Si", "C", "C", "C", "C", "Si", "Si", "Si", "Si", "C", "C", "C", "C", "Si", "Si", "Si", "Si", "C", "C", "C", "C", "Si", "Si", "Si", "Si", "C", "C", "C", "Hf", "Hf", "Hf", "Hf", "Si", "Si", "Hf", "Hf", "Hf", "Hf", "Si", "Si", "Hf", "Hf", "Hf", "Hf", "Si", "Si"], "cartesian_positions_angstrom": [[5.954, 0.589, -13.479], [2.865, 5.562, -13.483], [1.697, 2.51, -13.502], [4.784, 3.651, -13.504], [0.717, 4.681, -12.091], [3.793, 1.472, -12.103], [5.934, 2.617, -10.793], [2.855, 3.538, -10.789], [4.837, 5.696, -10.56], [1.761, 0.458, -10.566], [4.549, 3.387, -9.315], [1.47, 2.766, -9.315], [3.13, 6.12, -8.229], [6.205, 0.036, -8.23], [3.038, 3.05, -8.153], [6.118, 3.107, -8.154], [3.1, 1.518, -7.089], [0.02, 4.638, -7.088], [3.058, 4.596, -7.083], [6.136, 1.561, -7.083], [1.538, 1.544, -6.007], [4.616, 4.614, -6.005], [1.542, 4.63, -5.985], [4.621, 1.528, -5.984], [1.538, 0.01, -4.901], [1.54, 3.08, -4.901], [4.616, -0.009, -4.9], [4.62, 3.076, -4.9], [3.079, 3.079, -3.81], [3.079, 0.0, -3.81], [6.157, 3.079, -3.81], [6.157, 0.0, -3.81], [3.079, 4.618, -2.721], [3.079, 1.539, -2.721], [6.157, 4.618, -2.721], [6.157, 1.539, -2.721], [4.618, 1.539, -1.633], [4.618, 4.618, -1.633], [1.539, 1.539, -1.633], [1.539, 4.618, -1.633], [4.618, 3.079, -0.544], [4.618, 0.0, -0.544], [1.539, 3.079, -0.544], [1.539, 0.0, -0.544], [0.0, 0.0, 0.544], [0.0, 3.079, 0.544], [3.079, 0.0, 0.544], [3.079, 3.079, 0.544], [0.0, 1.539, 1.633], [0.0, 4.618, 1.633], [3.079, 1.539, 1.633], [3.079, 4.618, 1.633], [1.539, 4.618, 2.721], [1.539, 1.539, 2.721], [4.618, 4.618, 2.721], [4.618, 1.539, 2.721], [1.539, 0.0, 3.81], [1.539, 3.079, 3.81], [4.618, 0.0, 3.81], [4.618, 3.079, 3.81], [3.078, 3.077, 4.898], [3.08, -0.003, 4.898], [6.158, 3.066, 4.904], [6.156, -0.004, 4.904], [3.08, 4.618, 5.99], [3.07, 1.539, 5.987], [6.157, 4.607, 5.989], [0.002, 1.53, 6.013], [1.539, 4.618, 7.07], [4.62, 4.614, 7.076], [4.592, 1.53, 7.085], [1.559, 1.531, 7.108], [1.543, 3.094, 8.172], [4.605, 0.008, 8.163], [4.592, 3.058, 8.184], [1.544, 6.139, 8.192], [6.143, 3.118, 9.226], [6.128, 0.046, 9.261], [3.056, 3.274, 9.293], [3.109, 5.819, 9.286], [0.107, 1.609, 10.335], [6.047, 4.707, 10.324], [2.903, 2.587, 11.085], [1.738, 0.581, 11.578], [3.908, 4.558, 11.669], [4.748, 1.471, 11.821], [0.798, 3.505, 11.797], [2.819, 2.569, 13.181], [5.927, 5.628, 13.242], [3.788, 0.452, 14.518], [4.952, 3.484, 14.454], [0.75, 1.588, 14.507], [1.893, 4.66, 14.497], [2.845, 2.558, 15.878], [5.913, 5.617, 15.827], [0.72, 3.517, 17.192], [1.875, 0.43, 17.186], [3.808, 4.672, 17.198], [4.964, 1.577, 17.195], [5.918, 5.614, 18.523], [2.839, 2.561, 18.508]]}}], "notes_on_the_results": {"notes": ["the search could add or remove atoms at the chemical potentials given, as if from a reservoir, and the interface energy includes what that gained; had the two crystals been their only source, with pure elements left over, the same cells would give 2.30 J/m², or less if those elements reacted in turn"]}, "run_times": ["structure search with the learned potential PET-MAD, 3 runs (101 to 222 atoms): 761 to 910 s each on 16 vCPUs (AMD EPYC).", "r²SCAN relaxation in our DFT code, 3 runs (101 to 222 atoms): 133 to 983 s each on 16 vCPUs (Intel Xeon).", "r²SCAN single point in our DFT code (135 atoms): 599 s on 16 vCPUs (Intel Xeon).", "r²SCAN single point in our DFT code, 2 runs (101 to 222 atoms): 113 to 236 s each on 16 vCPUs (Intel Xeon)."]}